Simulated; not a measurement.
{"property": "capture of carriers at a defect's level", "host": "α-Al₂O₃", "formula": "Al2O3", "space_group": "R-3c", "defect": "C on a site of Al next to Si on a site of Al", "symbol": "C_Al–Si_Al", "level": "(+1/0)", "series": ["Capture at the levels of C_Al–Si_Al in α-Al₂O₃", "Capture at the (+1/0) level of C_Al in α-Al₂O₃, alone and with a neighbouring defect", "Capture at the (+1/0) level of Si_Al in α-Al₂O₃, alone and with a neighbouring defect"], "method": "Every value is calculated by DFT, and not measured, in our plane-wave PAW DFT code. Each is under its method's name: the screened hybrid HSE06; DD-r²SCAN, which is r²SCAN with a share of 1/ε∞ = 0.322 of unscreened exact exchange; the middle-range hybrid HISS; or plain r²SCAN, whose gap is too narrow. The cell has 190 sites, on r²SCAN's lattice, with one mean-value k-point and smooth cutoffs centred on 510 eV (HSE06 and HISS) and 540 eV (DD-r²SCAN and r²SCAN). Each charge's start came from a search of many sites, shapes and spins in r²SCAN and HSE06, on an earlier build. HSE06 relaxed those starts. To find two states that a downhill path joins, one charge's structure is then given the other charge and relaxed. Each method relaxed both states at those spins, and followed each along the line through the minima, with closed shells kept unpolarised. Lower electronic states were searched for at both minima's structures, and not at the other points. The points take a looser SCF tolerance than the default, which moved a test's energy by under 0.2 meV. Where the carrier leaves its orbital on the defect, the difference of the two curves is extended as a straight line. Levels have Kumagai and Oba's correction (Phys. Rev. B 89, 195205), and count from that method's own band edges. The ions beyond the cell are added, as a second vibration that a point charge displaces, to the relaxation energies, Huang–Rhys factors, light, barriers and cross-sections. Cross-sections follow Alkauskas, Yan and Van de Walle (Phys. Rev. B 90, 075202), on each method's anharmonic curves. All take HSE06's electron–phonon coupling with the bands within 26 meV of the edge, uncorrected for the cell's charge, and a point charge's Sommerfeld factor at HSE06's harmonic mean mass. That analysis is by our own code. There is no spin–orbit coupling, dispersion term, vibrational entropy or narrowing of the gap by vibrations.", "lab_check": {"result": "This kind missed most of the marks that were set before it was compared with measurements. Only its levels passed. The figures are HSE06's, mostly for Si, Ge and GaN, and no gate oxide or silicon nitride was checked.", "levels": "Passed in HSE06 and DD-r²SCAN, and missed in the other two. 55 of 57 were found, and missed by 0.13 eV on average (10% of the gap), and by up to 0.67. DD-r²SCAN's missed by 0.13, HISS's by 0.18 and r²SCAN's by 0.28. Differences within a host missed by 0.14 eV, which is 90% of their mean size, though those over 0.2 eV had the right sign in 93% of pairs. The only three in oxides (Ga₂O₃ and ZnO) were all about 0.4 eV too shallow (34 to 71% of their depth). HSE06's gaps of GaN and AlN are 8% too narrow, and the other hybrids' 5 to 16% too wide. Oxides' gaps may be further off.", "relaxation_energies": "Missed. 20 were too large by 0.17 eV on average (53% of the measured mean), as an offset and not a factor, and the other hybrids' were larger still. In GaN about 0.07 eV of that comes from how the measured ones are defined. Changes within a host were good to 28%, and those over 0.1 eV had the right sign in 96% of pairs. Ten phonon energies were 37% too low, largely as they leave out the ions beyond the cell.", "light": "Missed. All 16 energies were too low, by 0.45 eV on average (17%; DD-r²SCAN's missed by 12% and HISS's by 11%) and by up to 1.3 in ZnO, though changes over 0.2 eV within a host all had the right sign. Ten widths in GaN were within 11% on average, but their order was unreliable.", "cross_sections": "Missed badly. 30 of 44 got a value. The 16 that release under three times their relaxation energy were off by a median factor of 10, and by up to 10⁵. The other 14 were off by a median factor of about 6,000, and by up to 10¹⁰ or more, nearly all too low, as were all 7 at attractive centres.", "barriers": "Missed. The cross-sections' own had a value for only 11, which missed by 0.02 eV on average, or as much as their size. Of the 16 classical barriers on the curves, 8 were under 0.1 eV, and the rest were 0.12 to 2.3 eV. So a high barrier or a small cross-section here doesn't show that the real capture is slow."}, "known_error": "A random sample, of 69 levels of 25 defects, was repeated in HSE06 in a cell about twice as large, at one k-point. In gaps over 2 eV the levels moved by 0.3% of the gap on average, the relaxation energies by 1.5% of their mean and the barriers by 5% of theirs. In narrower gaps those were 1.3%, 7% and 27%, the last mostly in a few cases. Cross-sections typically moved under twofold, but at worst by over 10⁵ (in Ge). By the later, fuller set of those repeats, about one in nine distances between the minima, and one in seven Huang–Rhys factors, moved by 10% or more. Searching 26 crossings in all coordinates changed their barriers by about 20% of their mean, and lowered 5 by over 0.1 eV. In a small cell, VASP's HSE06 repeated 172 sums of the two relaxation energies to 0.3% of their mean in the wider gaps, and to 0.5% in the narrower. In one more it ended in another electronic state, and was 55% higher. A barrier that rests on an extended curve is rough. Searching 61 defects again, with three times the random moves, found a lower state at 7 of their 183 stable charges (4%).", "definitions": "Q is the mass-weighted distance along the straight line from the higher charge's minimum (x = 0) to the lower's (x = 1). A charge's relaxation energy is its energy at the other's structure above its own minimum. Its phonon energy is from the cell's curvature along Q about that minimum, and its Huang–Rhys factor counts the phonons in its relaxation. A barrier on the curves is the least classical energy at which the two states meet, with the carrier at its band's edge. Tunnelling or a crossing off the line can make a real activation energy far lower, and a repulsive centre's field adds to it. Marcus's is (released − λ)²/4λ, for the mean relaxation energy λ, where the two are within twofold. A capture is inverted if it releases more than the final charge's relaxation energy. Light's energies are vertical ones, between the level and that band's edge. They're given where they lie in the gap and both charges keep the carrier on the defect, and don't show that it glows. A width is at half height, for a Gaussian. It takes one vibration along the line for all those in the cell, and so is narrower than they would give wherever soft and stiff ones both take part. A cross-section is for direct capture by many phonons alone, into one final structure, and is the coefficient over √(3kT/m), with the density-of-states mass. It leaves out capture through excited or hydrogen-like states, other vibrations, Auger capture and light, so a real one can be far larger. The carrier is taken to be in its band, though many oxides trap holes by themselves. A host's atom between the sites, with an empty site beside it, has sometimes just swung aside by about 1 Å, with its bonds whole. A small v is a vacancy.", "notes_with_values_in_HSE06_unless_they_name_another_method": ["Some of these results are doubtful; see the notes after them."], "band_gap_eV": {"HSE06": 8.11, "DD-r²SCAN": 10.15, "HISS": 9.45, "r²SCAN": 7.15}, "level_above_valence_band_eV": {"HSE06": 4.73, "DD-r²SCAN": 5.97, "HISS": 5.5, "r²SCAN": 3.95}, "distance_between_the_minima_u½Å": {"HSE06": 2.56, "DD-r²SCAN": 2.62, "HISS": 2.65, "r²SCAN": 2.54}, "longest_move_of_an_atom_Å": {"HSE06": 0.35, "DD-r²SCAN": 0.36, "HISS": 0.37, "r²SCAN": 0.34}, "part_of_each_relaxation_energy_from_ions_beyond_the_cell_eV": 0.39, "states": [{"charge": 1, "net_spin_μB": 1, "structure_in_HSE06": "One C lies between the sites, with 3 O at 1.39 Å. One Si lies on a 6-fold site of Al, with 6 O at 1.76 to 1.87 Å. A 6-fold site of Al is empty, 1.11 Å from the C and 2.47 Å from the Si. Those two atoms are 3.58 Å apart.", "relaxation_energy_eV": {"HSE06": 2.74, "DD-r²SCAN": 2.98, "HISS": 2.98, "r²SCAN": 2.69}, "phonon_energy_meV": {"HSE06": 53, "DD-r²SCAN": 54, "HISS": 53, "r²SCAN": 53}, "Huang_Rhys_factor": {"HSE06": 48.0, "DD-r²SCAN": 51.0, "HISS": 52.0, "r²SCAN": 47.0}}, {"charge": 0, "net_spin_μB": 0, "structure_in_HSE06": "One C lies between the sites, with 3 O at 1.48 Å and 1 Al at 2.09 Å. One Si lies on a 6-fold site of Al, with 6 O at 1.76 to 1.87 Å. A 6-fold site of Al is empty, 1.42 Å from the C and 2.47 Å from the Si. Those two atoms are 3.90 Å apart.", "relaxation_energy_eV": {"HSE06": 2.62, "DD-r²SCAN": 2.78, "HISS": 2.76, "r²SCAN": 2.61}, "phonon_energy_meV": {"HSE06": 69, "DD-r²SCAN": 70, "HISS": 70, "r²SCAN": 69}, "Huang_Rhys_factor": {"HSE06": 36.0, "DD-r²SCAN": 38.0, "HISS": 37.0, "r²SCAN": 36.0}}], "electron_capture": {"reaction": "C_Al–Si_Al(+1) + e⁻ → C_Al–Si_Al(0)", "centre": "attractive", "energy_released_eV": {"HSE06": 3.39, "DD-r²SCAN": 4.18, "HISS": 3.95, "r²SCAN": 3.2}, "barrier_on_the_curves_eV": {"r²SCAN": 0.06}, "Marcus's_barrier_eV": {"HSE06": 0.05, "DD-r²SCAN": 0.15, "HISS": 0.1, "r²SCAN": 0.03}, "emitted_light_eV": {"HSE06": 0.77, "DD-r²SCAN": 1.4, "HISS": 1.19, "r²SCAN": 0.59}, "its_width_at_0_K_eV": {"DD-r²SCAN": 0.81, "HISS": 0.8}, "absorbed_light_that_frees_the_carrier_eV": {"HSE06": 6.12, "DD-r²SCAN": 7.16, "HISS": 6.93, "r²SCAN": 5.89}, "doubts_on_the_cross_section": "With the coupling at C_Al–Si_Al(+1) instead, HSE06 gives 2.6e-15 cm². A value over 1.1e-13 cm² passes what s-wave scattering allows at 300 K, so it only shows that the capture is very fast.", "direct_multiphonon_cross_section_at_300_K_cm²": {"HSE06": 5.3e-14, "DD-r²SCAN": 7.1e-16, "HISS": 3.6e-15, "r²SCAN": 1.2e-13}, "its_range_among_the_hybrids_in_decades": 1.9, "in_HSE06": {"coupling_eV_per_u½Å": 0.082, "coupling_taken_at": "C_Al–Si_Al(0)", "Sommerfeld_factor_at_300_K": 10.0, "coefficient_at_300_K_cm³_per_s": 1e-06, "cross_section_cm²": {"150 K": 8.3e-14, "450 K": 4.8e-14}, "its_activation_energy_near_300_K_eV": -0.01}}, "hole_capture": {"reaction": "C_Al–Si_Al(0) + h⁺ → C_Al–Si_Al(+1)", "centre": "neutral", "energy_released_eV": {"HSE06": 4.73, "DD-r²SCAN": 5.97, "HISS": 5.5, "r²SCAN": 3.95}, "Marcus's_barrier_eV": {"HSE06": 0.39, "DD-r²SCAN": 0.83, "HISS": 0.6, "r²SCAN": 0.16}, "emitted_light_eV": {"HSE06": 1.99, "DD-r²SCAN": 2.99, "HISS": 2.52, "r²SCAN": 1.26}, "its_width_at_0_K_eV": {"HSE06": 0.93, "DD-r²SCAN": 0.98, "HISS": 0.98, "r²SCAN": 0.89}, "absorbed_light_that_frees_the_carrier_eV": {"HSE06": 7.35, "DD-r²SCAN": 8.75, "HISS": 8.26, "r²SCAN": 6.56}, "direct_multiphonon_cross_section_at_300_K_cm²": {"HSE06": 7e-19, "DD-r²SCAN": 8.9e-23, "HISS": 1.5e-20, "r²SCAN": 1.4e-16}, "its_range_among_the_hybrids_in_decades": 3.9, "in_HSE06": {"coupling_eV_per_u½Å": 0.031, "coupling_taken_at": "C_Al–Si_Al(+1)", "Sommerfeld_factor_at_300_K": 1.0, "coefficient_at_300_K_cm³_per_s": 5.6e-12, "cross_section_cm²": {"150 K": 5.9e-19, "450 K": 1.4e-18}, "its_activation_energy_near_300_K_eV": 0.03}}, "agreement_between_methods": {"the_level_lies": {"in the gap's upper half": "HSE06, DD-r²SCAN, HISS and r²SCAN"}, "the_lower_barrier_on_the_curves_is": {"the electron's": "HSE06, DD-r²SCAN, HISS and r²SCAN"}, "the_electron's_capture_is": {"inverted": "HSE06, DD-r²SCAN, HISS and r²SCAN"}, "the_hole's_capture_is": {"inverted": "HSE06, DD-r²SCAN, HISS and r²SCAN"}, "range_of_λ_among_the_hybrids_as_percent_of_its_mean": 7}, "atoms_in_HSE06": {"orbital_that_takes_the_carrier": "By Löwdin's projections at x = 0.5 and one k-point, which can make like atoms differ, it has 58% on C1 (mostly p), 6% on O1 (mostly p), 6% on O3 (mostly p), 6% on O2 (mostly p) and 5% on Al1 (mostly p), and 0% on the half of the atoms that is furthest from the defect.", "bonds_and_near_distances_that_change_most_Å_from_+1_to_0": ["Al1–C1 2.759 → 2.095", "Al1–O11 1.961 → 2.206", "Al1–O13 1.961 → 2.206", "Al1–O12 1.961 → 2.206", "O3–C1 1.385 → 1.480", "O1–C1 1.385 → 1.480"], "columns": "atom | place at x = 0, in Å from the defect's middle | move to x = 1, in Å | moments at x = 0 and 1, in μB | Bader charges likewise", "nearest_atoms": ["C1 | 0.00 0.00 1.56 | 0.00 0.00 0.32 | 0.54 0.00 | 1.63 0.84", "Si1 | 0.00 0.00 -2.02 | 0.00 0.00 0.00 | 0.00 0.00 | 3.31 3.31", "O1 | 0.73 -1.16 1.34 | 0.04 -0.02 0.07 | 0.09 0.00 | -1.43 -1.43", "O2 | 0.64 1.21 1.34 | 0.00 0.04 0.07 | 0.09 0.00 | -1.43 -1.43", "O3 | -1.36 -0.05 1.34 | -0.03 -0.02 0.07 | 0.09 0.00 | -1.43 -1.43", "O4 | 1.47 -0.01 -1.04 | 0.00 0.01 0.00 | 0.00 0.00 | -1.69 -1.70", "O5 | -0.73 1.28 -1.04 | 0.00 -0.01 0.00 | 0.00 0.00 | -1.69 -1.70", "O6 | -0.74 -1.27 -1.04 | 0.01 0.00 0.00 | 0.00 0.00 | -1.69 -1.70", "O7 | 0.70 -1.41 -3.02 | 0.00 0.00 0.00 | 0.00 0.00 | -1.70 -1.70", "O8 | -1.57 0.10 -3.02 | 0.00 0.00 0.00 | 0.00 0.00 | -1.70 -1.70", "O9 | 0.87 1.31 -3.02 | 0.00 0.00 0.00 | 0.00 0.00 | -1.70 -1.70", "O10 | -0.93 1.41 3.51 | -0.06 0.11 0.04 | 0.02 0.00 | -1.72 -1.73", "Al1 | 0.00 0.00 4.32 | 0.00 0.00 -0.35 | 0.03 0.00 | 2.59 2.57", "O11 | 0.73 -1.26 5.63 | 0.02 -0.01 -0.02 | 0.00 0.00 | -1.72 -1.72", "O12 | -1.46 0.00 5.63 | -0.02 -0.01 -0.02 | 0.00 0.00 | -1.72 -1.72", "O13 | 0.73 1.26 5.63 | 0.00 0.02 -0.02 | 0.00 0.00 | -1.72 -1.72"]}, "curves_in_HSE06": {"columns": "x | Q in u½Å | the cell's energy in eV above its own minimum, of C_Al–Si_Al(+1) | of C_Al–Si_Al(0). Brackets mark a point that the curve leaves out, as one charge's electrons are changing their state there or before it, and a dash one that wasn't obtained.", "points": ["-1.15 | -2.94 | 2.615 | –", "-0.83 | -2.13 | 1.393 | (5.243)", "-0.53 | -1.37 | 0.588 | 4.119", "-0.25 | -0.64 | 0.133 | 3.097", "0.00 | 0.00 | 0.000 | 2.226", "0.25 | 0.64 | 0.139 | 1.411", "0.50 | 1.28 | 0.563 | 0.708", "0.75 | 1.92 | 1.289 | 0.201", "1.00 | 2.56 | 2.341 | 0.000", "1.22 | 3.11 | 3.558 | 0.195", "1.37 | 3.50 | 4.638 | 0.636", "1.53 | 3.90 | (5.942) | 1.445", "1.67 | 4.28 | – | 2.657"]}, "host_crystal": {"primitive_cell_Å": ["-4.7596 0.0000 0.0000", "2.3798 -4.1219 0.0000", "-2.3798 1.3740 4.3321"], "supercell_matrix": [[-2, -3, -1], [0, 2, -1], [3, 0, -1]], "nearest_image_Å": 12.7, "means_over_directions_in_r²SCAN": {"optical_permittivity": 3.1, "static_permittivity": 10.1, "mean_longitudinal_optical_phonon_meV": 108}, "masses_of_one_band_and_valley_in_HSE06": {"electron": {"density_of_states": 0.38, "harmonic_mean": 0.38}, "hole": {"density_of_states": 2.1, "harmonic_mean": 0.9}}}, "notes_on_the_results": {"notes_with_values_in_HSE06_unless_they_name_another_method": ["In C_Al–Si_Al(+1), C has left its site.", "In C_Al–Si_Al(0), C has left its site."]}, "run_times": ["HSE06 relaxation and search for lower electronic states in our DFT code, 3 runs (190 atoms): 20 to 38 s each on one H100.", "HSE06 in our DFT code: both charges' relaxations, the points of both curves, and the searches for lower electronic states (190 atoms): 139 s on one H100.", "HSE06 relaxation of the perfect supercell, and band edges in the primitive cell, in our DFT code (190 atoms): 22 s on one H200.", "HSE06 electron–phonon couplings with the band edges in our DFT code (190 atoms): 106 s on one H100.", "DD-r²SCAN in our DFT code: both charges' relaxations, the points of both curves, and the searches for lower electronic states (190 atoms): 224 s on one H100.", "DD-r²SCAN relaxation of the perfect supercell, and band edges in the primitive cell, in our DFT code (190 atoms): 14 s on one H200.", "HISS in our DFT code: both charges' relaxations, the points of both curves, and the searches for lower electronic states (190 atoms): 262 s on one H100.", "HISS relaxation of the perfect supercell, and band edges in the primitive cell, in our DFT code (190 atoms): 28 s on one H200.", "r²SCAN in our DFT code: both charges' relaxations, the points of both curves, and the searches for lower electronic states (190 atoms): 519 s on 32 vCPUs (Intel Xeon 6975P-C).", "r²SCAN relaxation of the perfect supercell, and band edges in the primitive cell, in our DFT code (190 atoms): 12 s on 32 vCPUs (AMD EPYC)."]}